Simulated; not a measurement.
{"formula": "LaZn2AsN", "space_group": "Cmcm", "property": "electric field gradients and quadrupole couplings", "method": {"name": "r²SCAN", "program": "dft", "known_error": "In our tests on 74 crystals, 83 quadrupole couplings of various elements lay typically 10% from the measured ones, and within 25% four times in five, though small ones can be far off."}, "notes": ["The gradients are for atoms at rest. Vzz is the tensor's principal value of largest size. A coupling is the size of eQVzz/h, for the isotope's tabulated quadrupole moment Q (Stone, IAEA, INDC(NDS)-0833, 2021)."], "caution": "Some of these results are doubtful; see the notes after them.", "values": {"sites": {"La": {"Vzz_1e21_V_per_m2": 6.03, "asymmetry": 0.27, "isotope": "139La", "quadrupole_coupling_size_MHz": 30.0, "highest_NQR_line_MHz": 6.39}, "Zn": {"Vzz_1e21_V_per_m2": -6.79, "asymmetry": 0.18, "isotope": "67Zn", "quadrupole_coupling_size_MHz": 20.0, "highest_NQR_line_MHz": 5.97}, "As": {"Vzz_1e21_V_per_m2": -17.7, "asymmetry": 0.94, "Vzz_axis": "along b", "isotope": "75As", "quadrupole_coupling_size_MHz": 133, "highest_NQR_line_MHz": 75.8}, "N": {"Vzz_1e21_V_per_m2": 3.89, "asymmetry": 0.0, "isotope": "14N", "quadrupole_coupling_size_MHz": 1.92, "highest_NQR_line_MHz": 1.44}}}, "structure": {"cell": {"a": 3.826, "b": 11.26, "c": 7.94}, "sites": [["La", "4c", 0, 0.4575, 0.25], ["Zn", "8f", 0, 0.17, 0.0469], ["As", "4c", 0, 0.7317, 0.25], ["N", "4a", 0, 0, 0]], "relaxed_in": "r²SCAN", "starting_structure": "a calculated one from the Alexandria database"}, "ground_state": {"method": "r²SCAN", "program": "dft", "energy_above_hull_meV_per_atom": 68, "magnetic_order": "none"}, "notes_on_the_results": {"notes": ["By Löwdin's projections, As's p orbital along the axis of Vzz holds 1.49 electrons, and the two across it 1.43 each on average. These counts move charge from anions to cations, so they compare only between sites with like neighbours, and to about 0.03 electron. In our tests an imbalance of under 0.2 electron followed the gradient poorly.", "At La, Zn and N, a coarser mesh of k-points may change the gradient by up to a quarter, or by 0.04 × 10²¹ V/m² where it is small.", "Where the asymmetry is near 1, Vzz's sign and axis say little."]}, "run_times": {"this_property": ["r²SCAN single point with electric field gradients, 2 runs (10 atoms): 15 s (1,080 k-points) and 28 s (2,400 k-points) on 16 vCPUs (AMD EPYC).", "r²SCAN single point (10 atoms, 540 k-points): 38 s on 4 vCPUs (AMD EPYC).", "Together these used 14 vCPU-minutes."]}}